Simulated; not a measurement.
{"material": "amorphous Ge₂₁Sb₁₈Te₆₁", "family": "selector and phase-change alloys", "design": {"base": "Te", "second": "Ge", "second_percent": 21, "third": "Sb", "third_percent": 18, "fourth": null, "fourth_percent": 0}, "nominal_atomic_percent": {"Ge": 21.0, "Sb": 18.0, "Te": 61.0}, "method": "A learned potential (a NEP) cooled 6 melts of about 100 atoms (starting temperature 1200 K) at 0.7 to 6.3 K/ps, under 0.3 GPa, and another, PET-MAD, annealed them. r²SCAN+rVV10 then relaxed each glass's atoms and volume at 0 K. The melts were cooled under a load, which was chosen to bring six trial glasses near their measured densities. So fast a quench leaves more disorder than a real glass has, and the composition may really crystallise or unmix. The cells were relaxed in r²SCAN+rVV10 at one k-point, without spin, first by VASP and then more tightly by our DFT code, which moved a cell's atoms by up to 0.88 Å. The density, the neighbours, the spectrum and HSE06's levels are our DFT code's, of the cells as it left them. The moduli, the formation energy and any dielectric constant are VASP's, of the cells as VASP had left them. A cell counts as relaxed if no force is over 0.15 eV/Å. A learned potential proposes how the ions follow a strain or a field, and directions in which it slides are pinned. That can leave one cell's modulus a fifth too high. The moduli are Voigt's averages, an upper bound. Neighbours are counted within 0.4 Å of the sum of their covalent radii but not across four-membered rings, and their means are over the atoms. The mean bond length averages each kind of bond's median. The formation energy is from the elements' crystals and molecules, whose runs had their own cutoff and k-meshes, with no correction. The electrons' responses are plain r²SCAN's. The spectrum is our DFT code's, of independent electrons on a 2×2×2 mesh, with the empty bands raised by HSE06's shift. Tauc's line is fitted where α is 100,000 to 400,000 per cm. The index is at 1550 nm, from that spectrum alone. The index leaves out the defects' absorption, below the Tauc gap or under 0.25 eV in r²SCAN. A nearly gapless cell's index can be a fifth from the others'. The gap between a cell's HSE06 levels is left out where its gap at Γ in r²SCAN+rVV10 is under 0.25 eV, as such a cell may have a lower state with spin. In plain r²SCAN the mean gap of the cells whose HSE06 gaps are given is 0.48 eV at Γ, but 0.28 eV on the spectrum's mesh, so a gap at Γ can overstate a cell's band gap.", "check_against_measurements": {"summary": "Against measurements on chalcogenide films and glasses, this method's mean error, and its root-mean-square error in a change, were: density 3% low and 4% (32 cases, and 1 with no value); Young's modulus 14% low and 20% (32 cases); index 7% high and 11% (18 cases); dielectric constant κ 4% high and 24% (8 cases, and 2 with no value); Tauc gap 22% low and 29% (27 cases). Over amorphous materials of all sorts, they were 1% high and 2% for 50 bond lengths, and 1% high and 13% for 53 coordination numbers. Between like materials the Tauc gap did no better than predicting no change. There were too few cases to judge dielectric constant κ. No formation energy or thermal conductivity was compared. The check didn't have our DFT code's relaxation, spectra and levels, so the errors with those are untested.", "properties": {"density": {"bar": "met", "least_change_taken_as_resolved": "10%"}, "Young's modulus": {"bar": "missed, with an error in a change of 20%, against a bar of 13% and 44% for predicting no change", "least_change_taken_as_resolved": "22%"}, "refractive index": {"bar": "missed, with an error in a change of 11%, against a bar of 3.5% and 22% for predicting no change", "least_change_taken_as_resolved": "13%"}, "mean bond length": {"bar": "missed, with an error in a change of 2.7% among films, against a bar of 2% and 22% for predicting no change", "least_change_taken_as_resolved": "4%"}, "mean coordination number": {"bar": "missed, with an error in a change of 13% (15% among films), against a bar of 10% and 69% for predicting no change", "least_change_taken_as_resolved": "17%"}}, "failed": {"Tauc gap, between like materials": "an error in a change of 29%, against a bar of 9% and 24% for predicting no change"}}, "density_g_per_cm3": {"mean": 5.682, "standard_error": 0.03, "cells": 6}, "youngs_modulus_gpa": null, "refractive_index": {"mean": 4.773, "standard_error": 0.09, "cells": 6}, "tauc_gap_ev": {"mean": 0.597, "standard_error": 0.02, "cells": 6}, "mean_coordination": {"mean": 2.727, "standard_error": 0.027, "cells": 6}, "mean_bond_length_angstrom": {"mean": 2.786, "standard_error": 0.012, "cells": 6}, "formation_energy_ev_per_atom": {"mean": 0.032, "standard_error": 0.002, "cells": 6}, "reuss_lower_bound_on_youngs_modulus_gpa": null, "neighbours": {"Ge": {"Ge": {"number": 0.222, "median_distance_angstrom": 2.525}, "Sb": {"number": 0.056, "median_distance_angstrom": 2.753}, "Te": {"number": 3.175, "median_distance_angstrom": 2.69}}, "Sb": {"Ge": {"number": 0.065, "median_distance_angstrom": 2.753}, "Sb": {"number": 0.13, "median_distance_angstrom": 2.942}, "Te": {"number": 3.139, "median_distance_angstrom": 2.896}}, "Te": {"Ge": {"number": 1.093, "median_distance_angstrom": 2.69}, "Sb": {"number": 0.926, "median_distance_angstrom": 2.896}, "Te": {"number": 0.279, "median_distance_angstrom": 2.853}}}, "spectrum": {"note": "Near and below the gap it includes the defect states that so fast a quench leaves. There one cell's transition can dominate, and so coarse a mesh can exaggerate it. Points that those lowest transitions dominate are left out.", "photon_energy_ev": [0.1, 1.1, 1.6, 2.1, 2.6, 3.1, 3.6], "epsilon_2": [0.0, 9.324, 16.027, 19.894, 20.082, 17.934, 14.952]}, "each_cells_hse06_gap_between_levels_at_gamma_ev": [0.767, 0.562, 0.842, 0.849, null, 0.491], "hse06_shift_of_the_spectrum_ev": 0.27, "each_cells_refractive_index": [4.357, 4.816, 4.938, 4.962, 4.889, 4.692], "notes_on_the_results": {"why_null": "Values of youngs_modulus_gpa and reuss_lower_bound_on_youngs_modulus_gpa that aren't known to be sound are left out.", "remarks": ["5 of the 6 melts showed Bragg peaks at first, and ended amorphous only when cooled again, faster.", "Cell 1 gave no response to a field. As VASP had left it, its gap in r²SCAN is under 0.25 eV, which is too narrow for a finite field.", "Cell 2 gave no response to a field. As VASP had left it, its gap in r²SCAN is under 0.25 eV on the spectrum's finer mesh, which is too narrow for a finite field, and its response is left out.", "Cell 3 gave no response to a field. As VASP had left it, its ε∞ was very uneven or far too large, as a level in the gap can make it, and is left out.", "HSE06's highest filled and lowest empty levels at Γ may be a defect's.", "HSE06's shift is how much further apart it puts the six levels on each side of the gap, on average, than r²SCAN does.", "Tauc's line is fitted to the cells' mean r²SCAN spectrum of independent electrons, raised by HSE06's shift, where α is 100,000 to 400,000 cm⁻¹.", "The cells that have a spectrum have a mean density of 5.682 g/cm³.", "These cells' mean spectrum absorbs at the index's wavelength (α is about 40,000 cm⁻¹), so that figure is the real part."]}, "run_times": ["melt and quench on a learned NEP in LAMMPS, and an anneal on PET-MAD-S 1.6, 6 runs (100 atoms): 879 to 1,280 s each on 4 vCPUs (AMD EPYC).", "r²SCAN+rVV10 relaxation in our DFT code, 6 runs (100 atoms): 87 to 142 s each on 8 vCPUs (AMD EPYC).", "r²SCAN optical spectrum and HSE06 levels in our DFT code, 6 runs (100 atoms): 139 to 290 s each on 16 vCPUs (AMD EPYC, Intel Xeon)."]}